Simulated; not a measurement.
{"formula": "Ba2Pt4In3Bi", "space_group": "P-4m2", "property": "Bader charges", "method": {"name": "r²SCAN, with Bader's analysis of the density", "program": "our DFT code", "known_error": "In our tests on over 100 crystals, our DFT code's and VASP's mean charges of an element differed by 0.01 e in the median, and by about 0.3 e at most, in perchlorates, where our DFT code's match a calculation with all the electrons."}, "notes": ["Sites are numbered by element in the order of the structure's list, and are given only where an element's atoms differ by 0.05 e or more.", "A Bader charge is not an oxidation state: in a salt it's usually smaller, and in an alloy it also counts how the atoms share the space.", "Our own script averages the atoms' charges, and gives any maximum of the density on a bond between two like atoms of a non-metal or metalloid to those atoms.", "Electrons between the atoms, as in an electride, count as an atom's unless the density has a maximum there.", "The values leave out spin–orbit coupling."], "values": {"mean_charges_e": {"Ba": 1.34, "Pt": -1.15, "In": 0.55, "Bi": 0.26}, "charges_of_unlike_sites_e": {"Pt1": -1.05, "Pt2": -1.04, "Pt3": -1.25, "In1": 0.51, "In2": 0.58}, "mean_basin_volumes_Å3": {"Ba": 26.1, "Pt": 27.9, "In": 20.2, "Bi": 25.7}}, "structure": {"cell": {"a": 4.86, "c": 10.581}, "sites": [["Ba", "2g", 0, 0.5, 0.2366], ["Pt", "1a", 0, 0, 0], ["Pt", "1b", 0.5, 0.5, 0], ["Pt", "2g", 0, 0.5, 0.6283], ["In", "1c", 0.5, 0.5, 0.5], ["In", "2g", 0, 0.5, 0.8833], ["Bi", "1d", 0, 0, 0.5]], "relaxed_in": "r²SCAN", "starting_structure": "a calculated one from the Alexandria database"}, "ground_state": {"method": "r²SCAN", "program": "our DFT code", "energy_above_hull_meV_per_atom": 36, "magnetic_order": "none"}, "run_times": {"this_property": ["Our DFT code, r²SCAN single point with Bader charges (10 atoms, 384 k-points): 44 s on 4 vCPUs (AMD EPYC)."]}}